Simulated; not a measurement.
{"formula": "Mo2Se3S", "space_group": "P3m1", "property": "thermal expansion", "method": {"name": "the quasi-harmonic approximation to first order (Grüneisen's relation), by finite displacements in r²SCAN+rVV10", "program": "The DFT code for the forces and stresses, with our own scripts for the phonons and their sums", "known_error": "In our test of r²SCAN+rVV10 on four simple layered crystals, none of them a halide, a metal or a magnet, the mean coefficient was up to 15% from the measured one, and an axis's up to a third."}, "notes": ["The phonons are frozen waves at the 4 distinct wavevectors of a superlattice 12.9 Å across, in supercells of up to 24 atoms, with the crystal pulled and pushed by up to 0.8%. The modes that bend and part the layers lie in a small part of the zone, so our own scripts interpolate the force constants to a dense mesh, leaving out the long-range field of any polar mode.", "The modes and the stiffness are kept as at 0 K, so above 300 K a real crystal's coefficient usually rises further than these do.", "The full quasi-harmonic approximation, which lets the crystal soften as it swells, tends to overshoot in insulators. Here the full approximation takes each frequency as a straight line in the strain. In our test on seven cubic crystals, a fifth to a third of its rise over the first-order value came from that simplification.", "The listed modes are at the volume of 0 K, and their Grüneisen parameters are for pressure from all sides. A single mode's is less sure than a group's, above all at a low frequency.", "Left out are defects, melting and other changes of phase, and any anharmonicity beyond the modes' shift with strain.", "A mean coefficient is over the directions, and at one temperature unless a range is named. The bulk moduli are Reuss's bound. Those at 0 and 300 K are the static lattice's at those temperatures' volumes, so they have only the softening that comes from swelling. The modes are grouped by frequency, and their Grüneisen parameters are weighted by heat capacity. Those, the thermal pressures and any compliances are at the volume of 0 K with zero-point motion, and the mean coefficient is the thermal pressure over three times the modulus there.", "Wavevectors q are in the reciprocal axes of the conventional cell."], "caution": "The crystal's structure or ground state is in some doubt; see the notes after the results.", "values": {"mean_linear_expansion_at_300_K_1e-6_per_K": 7.9, "expansion_by_axis_at_300_K_1e-6_per_K": {"a": 6.8, "b": 6.8, "c": 10.0}, "thermal_pressure_by_axis_at_300_K_MPa_per_K": {"a": 1.8, "b": 1.8, "c": 0.62}, "compliances_at_0_K_per_TPa": {"S11 + S12": 4.2, "S13": -0.96, "S33": 21.7}, "mean_linear_expansion_by_temperature_1e-6_per_K": {"100 K": 5.2, "200 K": 7.2, "300 K": 7.9, "400 K": 8.1, "500 K": 8.3, "700 K": 8.4, "1000 K": 8.5, "1300 K": 8.5}, "mean_linear_expansion_from_300_to_1000_K_1e-6_per_K": 8.3, "fully_quasi_harmonic_expansion_at_300_K_1e-6_per_K": 8.3, "mean_gruneisen_parameter_at_300_K": 0.49, "mean_frequency_by_third_of_the_modes_cm-1": {"lowest": 122, "middle": 226, "highest": 329}, "gruneisen_parameter_by_third_of_the_modes": {"lowest": 0.8, "middle": 0.3, "highest": 0.3}, "part_of_mean_expansion_by_third_of_the_modes_1e-6_per_K": {"lowest": 4.4, "middle": 1.8, "highest": 1.6}, "thermal_pressure_at_300_K_MPa_per_K": 0.9, "zero_point_swelling_percent_of_volume": 0.32, "volume_at_300_K_Å3_per_atom": 20.12, "density_at_300_K_g_per_cm3": 6.34, "static_bulk_modulus_GPa": 39, "bulk_modulus_at_0_K_GPa": 38, "bulk_modulus_at_300_K_GPa": 36, "heat_capacity_at_constant_pressure_at_300_K_J_per_K_mol_atoms": 22.5, "specific_heat_at_300_K_J_per_g_K": 0.292, "calculated_wavevectors": [{"at": "Γ", "modes_as_cm-1_and_gruneisen_parameter": [[26, 6.4], [26, 6.4], [46, 8.2], [170, 0.26], [170, 0.26], [206, 0.27], [206, 0.27], [246, 0.3], [289, 0.2], [289, 0.2], [294, 0.27], [347, 0.27], [347, 0.27], [357, 0.2], [437, 0.26]]}, {"at": "q = (1/4, 0, 0)", "modes_as_cm-1_and_gruneisen_parameter": [[75, 1.4], [82, 1.4], [85, 0.4], [93, 0.7], [134, 0.4], [145, 0.5], [179, 0.27], [203, 0.34], [218, 0.28], [226, 0.32], [238, 0.36], [277, 0.29], [290, 0.24], [298, 0.29], [330, 0.25], [341, 0.31], [351, 0.34], [399, 0.32]]}, {"at": "M", "modes_as_cm-1_and_gruneisen_parameter": [[112, 0.3], [124, 0.4], [139, 0.3], [149, 0.7], [163, 0.2], [186, 0.24], [187, 0.29], [209, 0.43], [227, 0.39], [230, 0.29], [240, 0.44], [277, 0.32], [286, 0.28], [299, 0.35], [302, 0.33], [332, 0.37], [346, 0.43], [374, 0.39]]}, {"at": "q = (1/4, 1/4, 0)", "modes_as_cm-1_and_gruneisen_parameter": [[129, 0.4], [136, 0.4], [137, 0.7], [149, 0.3], [155, 0.4], [165, 0.3], [199, 0.36], [209, 0.38], [216, 0.36], [235, 0.41], [252, 0.34], [264, 0.31], [285, 0.34], [300, 0.32], [303, 0.32], [341, 0.39], [347, 0.39], [362, 0.4]]}]}, "structure": {"cell": {"a": 3.271, "c": 12.923}, "sites": [["Mo", "1a", 0, 0, 0], ["Mo", "1b", "1/3", "2/3", 0.4902], ["Se", "1a", 0, 0, 0.361], ["Se", "1a", 0, 0, 0.6193], ["Se", "1b", "1/3", "2/3", 0.8699], ["S", "1b", "1/3", "2/3", 0.117]], "relaxed_in": "r²SCAN+rVV10", "starting_structure": "a calculated one from the Open Quantum Materials Database"}, "ground_state": {"method": "r²SCAN+rVV10", "program": "dft", "energy_above_hull_meV_per_atom": 7, "magnetic_order": "none"}, "notes_on_the_results": {"notes": ["As a check, a set that samples the zone more coarsely (the 3 distinct wavevectors of a superlattice 9.8 Å across, in supercells of up to 18 atoms) gives a mean coefficient of 7.7 × 10⁻⁶/K and a mean Grüneisen parameter of 0.48, both at 300 K. Along an axis the two sets' coefficients differ by up to 0.3 × 10⁻⁶/K.", "In the coarser set of wavevectors, the Grüneisen parameters of the groups of modes differ by up to 0.02, and their mean frequencies by up to 1%.", "No mode at these wavevectors has a negative Grüneisen parameter.", "In DFT the crystal has no imaginary mode at the wavevectors that were calculated for these numbers, at the volume that it has at rest. It is stable throughout the zone in the learned potentials PET-OMAD and PET-MAD, on structures that the potentials relaxed and DFT didn't.", "A separate calculation of its harmonic spectrum, by frozen waves, found no imaginary mode at its own wavevectors.", "The remaining notes are on the crystal's structure and ground state.", "At its size, the gap in r²SCAN+rVV10 is typically 20 to 40% too narrow, by our tests, and can be under half the real one."]}, "run_times": {"this_property": ["The learned potential PET-OMAD, relaxation, and quasi-harmonic phonons in supercells (6-atom unit cell): 57 s on 4 vCPUs (AMD EPYC).", "The learned potential PET-MAD, relaxation, and quasi-harmonic phonons in supercells (6-atom unit cell): 1.8 min on 4 vCPUs (AMD EPYC).", "The learned potential PET-OMat, relaxation (6 atoms): 12 s on 4 vCPUs (AMD EPYC).", "r²SCAN+rVV10 single point, 20 runs (6 atoms, 676 k-points): from 17 s to 26 s on 4 vCPUs, summing to 7.5 min.", "r²SCAN+rVV10 single point, 300 runs: from 10 s (6 atoms, 520 k-points, 529 eV cutoff) to 68 s (24 atoms, 112 k-points, 529 eV cutoff) on 16 vCPUs, summing to 3.0 h.", "Together these used 48 vCPU-hours."]}}